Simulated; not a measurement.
{"property": "core-level binding energies and their shifts (XPS)", "surface": "amorphous HfO₂ with 6.7 OH per nm²", "species": "BCl3 (boron trichloride), adsorbed whole. Its B is bonded to 1 O of the surface; 1 of its Cl is bonded to 1 Hf of the surface. It accepts 2 hydrogen bonds. Within the slab 1 O–H bond opened and 1 O–H bond formed.", "structure_from": "r²SCAN+rVV10 in our DFT code relaxed it, after a search with a learned potential. It's the lowest structure found in which the adsorbate stays whole, and its reactions, which may lead lower, weren't searched for. In that functional it lies at -2.25 eV from the clean slab and the free adsorbate.", "series": ["Core levels after adsorption of chlorinating gases on amorphous HfO₂ with 6.7 OH per nm², changing the gas", "Core levels after adsorption of compounds of B on amorphous HfO₂ with 6.7 OH per nm², changing the ligands", "Core levels after adsorption of the compounds MCl3 on amorphous HfO₂ with 6.7 OH per nm², changing the central atom M", "Core levels after adsorption of BCl3 on hydroxylated amorphous oxides, changing the oxide", "Core levels after adsorption of BCl3 on hydroxylated HfO₂, changing its form and face", "Core levels after adsorption of BCl3 on amorphous HfO₂, changing how the surface is ended"], "slab": "The slab was cut from a glass that the learned potential PET-MAD-S 1.6 quenched from the melt, and that r²SCAN+rVV10 relaxed to zero stress. Its lower part is held, and carries three split water molecules. That potential placed the water, and annealed the slab, and r²SCAN+rVV10 then chose among several forms. Here its cell has 63 O, 28 Hf, 14 H, B and 3 Cl in all, on 1.19 nm², which makes 0.84 of the added species per nm². This is one patch of 1.2 nm² of one glass, whose sites differ from each other and from other patches'.", "definition": "A binding energy is the energy that takes one electron out of that atom's core shell, with the other electrons relaxed and the nuclei held, as in the main line of an X-ray photoelectron spectrum (XPS). It counts from the clean face's vacuum level, with the substrate's own lines held where they are on the clean face, as spectra are aligned in practice. A measured spectrum counts from the sample's Fermi level, and so lies several eV lower, so it's the distances between the lines here, the substrate's included, that compare with one. A shift is this line less the other, so that a positive one is a higher binding energy. Its initial-state part is the change in the depth of the shell's Kohn–Sham level without a hole, and its final-state part is the rest, which is negative where the hole is better screened. Satellites, multiplets and vibrations are left out.", "method": "Plane-wave PAW DFT in VASP 6.6.1, in r²SCAN, HSE06 and PBEsol, all on that one structure, with a cutoff of 450 eV, real-space projectors, Gaussian smearing of 0.05 eV, the Γ point, and the Coulomb kernel cut off across the vacuum. The PAW files are O, Hf_sv_GW, H, B and Cl_GW. Each energy is the difference of two self-consistent total energies, with and without the hole (ΔSCF). The hole is spherical and has no spin, and the rest of the core is frozen. The runs have no spin. The electron leaves the slab. Our own classical correction turns the thin slab, with a hole in every cell, into a thick solid with one hole. It treats the hole as a charge in a layered dielectric (after Komsa and Pasquarello, Phys. Rev. Lett. 110, 095505, 2013), whose permittivity is the slab's own answer to a field in r²SCAN. With a hole the bands' fillings are held, with few or no empty bands, so VASP's warnings of too few bands and of their order are expected. The energy is minimised until a step gains under 3 meV, or for at most 16 steps (twice, if those still gain over 30), in PBEsol from the ground state's orbitals, and then in each other functional from the last one's. That aims at the state which grows out of the ground state, though where the hole pulls an empty level down, electrons can drift into it. Charges are Bader's, from critic2, and count the hole's own. They're only a rough guide to a shift, since a hole makes its atom's basin swell, and the border between two atoms of one element moves easily. So a species' gain of Bader electrons overstates what the hole draws from the slab, most of all where its atom is bonded to the surface. A bond here is a distance within about 0.4 Å of the sum of two covalent radii.", "scale": "The calculation gives only differences, so each functional is made to match one measured line of each element, which no shift depends on: B 1s at 199.98 eV in BCl3 gas (as given by Beach, 1985); Cl 2p3/2 at 207.39 eV in HCl gas (as given by Beach, 1985); Hf 4f7/2 at 14.2 eV from the Fermi level in hafnium (as given by the X-Ray Data Booklet), with HSE06 made to match r²SCAN on HfCl4 gas instead; O 1s at 539.9 eV in H2O gas (as given by Ozaki et al., 2016). ", "known_errors": "Our lab check was on OH, water and small molecules on oxides, half of them on TiO₂. r²SCAN missed 14 measured shifts between two lines of one element in one sample by 0.30 eV on average, or 11% of their mean size (HSE06 by 0.31 eV and PBEsol by 0.29 eV), and by 1.1 at most, and had the right sign in 14 of the 14 of 0.2 eV or more. It missed 4 distances between lines of unlike elements by 0.34 eV on average, or 0.16% (HSE06 by 0.26 eV and PBEsol by 0.53 eV), and by 0.5 at most. That met our own marks. It had no case like this one, with such a species on this sort of substrate, so these values' errors may be larger. A transition metal's own line in a compound is less sure: r²SCAN missed 6 measured shifts of Ti, Cr, Fe and Co between gases by 0.45 eV on average, or 18% (HSE06 by 0.30 eV). The scale of Hf is set in a metallic crystal, and carries over to other materials less well. On such scales r²SCAN's binding energies of gases were off from measurements by -0.1 to +0.1 eV for Sn, -1.2 to -0.3 eV for Ti, -1.1 to -0.3 eV for Cr, +0.3 to +0.4 eV for Fe and +0.2 to +0.9 eV for Co (at most 0.3%), and no other element was tested. A distance between such a line and another element's has that error too, and shifts between like compounds should be surer. On the molecules by which we chose the PAW files, r²SCAN's shifts differed on average from those of all-electron PySCF, whose whole core relaxes, by 0.10 eV for B (3%; 5 molecules; 0.12 eV in the final-state part alone), 0.09 eV for Cl (3%; 7 molecules; 0.03 eV in the final-state part alone), 0.04 eV for Hf (2%; 3 molecules; 0.25 eV in the final-state part alone) and 0.03 eV for O (2%; 8 molecules; 0.05 eV in the final-state part alone). In tests on a few insulators and semiconductors, a line moved by 0.03 eV on average and 0.16 at most with the holes twice as far apart, at the same coverage (21 holes, in PBEsol); by 0.03 eV on average and 0.10 at most with a thicker slab (9 holes, in PBEsol); by 0.01 eV on average and 0.08 at most with a finer k-mesh (15 holes, in PBEsol); by 0.03 eV on average and 0.13 at most with a cutoff of 600 eV and exact projectors (9 holes, in r²SCAN). Between our thin slabs of one compound, the distance of the substrate's own lines from each other varies by up to about 0.4 eV (0.7 in SrTiO₃). No shift of a surface species from a free molecule was checked against measurements, and such a one also has the error of the face's vacuum level. The lines are for this coverage, and include the field of the species in the other cells. In three PBEsol tests outside metals, a quarter of the coverage moved a line by 0.14 to 0.37 eV, or 14 to 27% of the species' change to the vacuum level. A line also depends on its structure: bonds 0.02 Å shorter moved one molecule's Hf 4f by 0.22 eV.", "substrate": {"about": "Its own lines are of a hole on one atom near the clean slab's middle, which is only 6 Å under its outermost atoms, moved by their initial-state shifts to the mean of that element's atoms there.", "binding_energy_eV": {"Hf 4f7/2": {"r²SCAN": 20.53, "HSE06": 20.5, "PBEsol": 20.19}, "O 1s": {"r²SCAN": 534.35, "HSE06": 534.35, "PBEsol": 534.51}}, "standard_deviation_of_those_atoms'_levels_in_r²SCAN_eV": {"Hf": 0.2, "O": 0.3}, "electronic_permittivity_in_the_slab's_middle_in_r²SCAN": 4.4, "change_of_the_vacuum_level_from_the_clean_face's_in_r²SCAN_eV": 0.67}, "lines": [{"line": "B 1s", "atom": "B1", "which_is": "B in BCl3, bonded to 3 Cl, and to O of the surface", "atoms_like_it_with_itself": 1, "bond_lengths_ang": {"Cl": [1.85, 1.9, 1.97], "surface O": [1.4]}, "height_over_the_clean_face's_outermost_heavy_atom_ang": -0.5, "binding_energy_eV": {"r²SCAN": 197.41, "HSE06": 197.38, "PBEsol": 197.39}, "shifts": [{"from": "free BCl3's B bonded to 3 Cl", "eV": {"r²SCAN": -2.57, "HSE06": -2.6, "PBEsol": -2.59}, "initial-state_part_in_r²SCAN_eV": -1.26, "final-state_part_in_r²SCAN_eV": -1.31}], "in_r²SCAN": {"bader_charge_without_and_with_the_hole_e": [2.12, 1.05], "species'_gain_of_bader_electrons_with_the_hole": 0.47, "correction_for_the_hole's_images_already_included_eV": 2.8}}, {"line": "Cl 2p3/2", "atom": "Cl2", "which_is": "Cl in BCl3, bonded to B, and to Hf of the surface", "atoms_like_it_with_itself": 1, "bond_lengths_ang": {"B": [1.97], "surface Hf": [2.83]}, "height_over_the_clean_face's_outermost_heavy_atom_ang": -0.9, "binding_energy_eV": {"r²SCAN": 203.57, "HSE06": 203.59, "PBEsol": 203.55}, "shifts": [{"from": "free BCl3's Cl bonded to B", "eV": {"r²SCAN": -3.31, "HSE06": -3.3, "PBEsol": -3.32}, "initial-state_part_in_r²SCAN_eV": -1.69, "final-state_part_in_r²SCAN_eV": -1.62}], "in_r²SCAN": {"bader_charge_without_and_with_the_hole_e": [-0.7, 0.02], "species'_gain_of_bader_electrons_with_the_hole": 0.16, "correction_for_the_hole's_images_already_included_eV": 2.74}}, {"line": "Cl 2p3/2", "atom": "Cl3", "which_is": "Cl in BCl3, bonded to B", "atoms_like_it_with_itself": 2, "bond_lengths_ang": {"B": [1.85]}, "hydrogen_bonds": ["accepted from O, 2.35 Å from the H"], "height_over_the_clean_face's_outermost_heavy_atom_ang": 1.0, "binding_energy_eV": {"r²SCAN": 203.96, "HSE06": 203.98, "PBEsol": 203.95}, "shifts": [{"from": "free BCl3's Cl bonded to B", "eV": {"r²SCAN": -2.91, "HSE06": -2.91, "PBEsol": -2.91}, "initial-state_part_in_r²SCAN_eV": -1.65, "final-state_part_in_r²SCAN_eV": -1.26}], "in_r²SCAN": {"bader_charge_without_and_with_the_hole_e": [-0.73, 0.03], "species'_gain_of_bader_electrons_with_the_hole": 0.15, "correction_for_the_hole's_images_already_included_eV": 2.97}}, {"line": "Hf 4f7/2", "atom": "Hf4", "which_is": "surface Hf bonded to 6 O, and to Cl of the species", "atoms_like_it_with_itself": 1, "bond_lengths_ang": {"O": [1.99, 2.05, 2.06, 2.15, 2.21, 2.35], "species Cl": [2.83]}, "height_over_the_clean_face's_outermost_heavy_atom_ang": -3.3, "binding_energy_eV": {"r²SCAN": 20.9, "HSE06": 20.89, "PBEsol": 20.53}, "shifts": [{"from": "the substrate's own line", "eV": {"r²SCAN": 0.37, "HSE06": 0.39, "PBEsol": 0.34}, "initial-state_part_in_r²SCAN_eV": 0.36, "final-state_part_in_r²SCAN_eV": 0.01}], "in_r²SCAN": {"bader_charge_without_and_with_the_hole_e": [2.61, 2.74], "correction_for_the_hole's_images_already_included_eV": 2.44}}, {"line": "O 1s", "atom": "O5", "which_is": "surface O bonded to 2 Hf, and to B of the species", "atoms_like_it_with_itself": 1, "bond_lengths_ang": {"Hf": [2.15, 2.24], "species B": [1.4]}, "height_over_the_clean_face's_outermost_heavy_atom_ang": -1.6, "binding_energy_eV": {"r²SCAN": 535.8, "HSE06": 535.81, "PBEsol": 535.84}, "shifts": [{"from": "the substrate's own line", "eV": {"r²SCAN": 1.45, "HSE06": 1.46, "PBEsol": 1.32}, "initial-state_part_in_r²SCAN_eV": 0.79, "final-state_part_in_r²SCAN_eV": 0.66}], "in_r²SCAN": {"bader_charge_without_and_with_the_hole_e": [-1.5, -0.89], "correction_for_the_hole's_images_already_included_eV": 2.65}}, {"line": "O 1s", "atom": "O6", "which_is": "surface O bonded to 2 H and Hf", "atoms_like_it_with_itself": 1, "bond_lengths_ang": {"H": [0.98, 1.03], "Hf": [2.14]}, "hydrogen_bonds": ["donated to O, 1.54 Å from the H", "donated to Cl, 2.05 Å from the H"], "height_over_the_clean_face's_outermost_heavy_atom_ang": -1.2, "binding_energy_eV": {"r²SCAN": 537.6, "HSE06": 537.61, "PBEsol": 537.49}, "shifts": [{"from": "the substrate's own line", "eV": {"r²SCAN": 3.25, "HSE06": 3.26, "PBEsol": 2.97}, "initial-state_part_in_r²SCAN_eV": 1.73, "final-state_part_in_r²SCAN_eV": 1.52}], "in_r²SCAN": {"bader_charge_without_and_with_the_hole_e": [-1.41, -0.87], "correction_for_the_hole's_images_already_included_eV": 2.68}}], "agreement_of_the_functionals": {"shifts_whose_sign_they_agree_on": 6, "shifts_whose_sign_they_disagree_on": 0, "their_mean_span": "0.09 eV, or 4% of the shifts' mean size"}, "clean_face's_top_atoms'_binding_energies_in_r²SCAN_eV": ["O bonded to H and 2 Hf, 2.6 Å deep: 535.39", "O bonded to H and 2 Hf, 1.3 Å deep: 536.52", "Hf bonded to 6 O, 3.3 Å deep: 20.79", "O bonded to H and Hf, 1.5 Å deep: 535.20", "Hf bonded to 7 O, 3.3 Å deep: 20.74", "O bonded to 3 Hf, 3.4 Å deep: 534.43", "O bonded to 4 Hf, 3.5 Å deep: 533.94", "O bonded to 4 Hf, 3.2 Å deep: 534.44"], "structure": {"about": "In Å, with z along the outward normal. The atoms with lines are numbered, and the rest of the species and the slab's nearest atoms follow.", "cell_ang": [[11.045, 0.0, 0.0], [-0.301, 10.819, 0.0], [0.0, 0.0, 24.0]], "atoms": ["B1 0.00 0.00 0.00", "Cl2 1.29 1.42 -0.47", "Cl3 -1.00 0.53 1.46", "Hf4 0.66 -0.08 -2.80", "O5 -0.73 -0.24 -1.17", "O6 -0.10 -3.93 -0.73", "Cl 1.11 -1.46 0.50", "H 0.17 -3.12 -0.24", "H -0.81 -4.47 -0.22", "O -0.24 -0.64 -4.48", "O 1.60 1.46 -3.78", "O 2.66 -0.59 -2.69", "Hf 0.53 -4.47 -2.70", "O -0.76 1.59 -3.04", "Hf -2.36 1.08 -1.95", "O 0.94 -2.40 -3.09", "H -1.71 2.46 0.33", "O -1.11 -5.69 -2.26", "O -1.84 -5.45 0.37", "H -1.34 -5.98 1.00", "O -2.80 -0.17 -3.47", "O -2.18 2.62 -0.50", "O 2.55 -4.28 -2.40", "O -3.88 -0.35 -1.33", "Hf 3.53 0.78 -4.05", "Hf 0.44 -2.39 -5.25", "Hf 0.22 2.84 -4.42", "H -1.21 -6.14 -3.19", "Hf 3.21 -2.50 -3.25", "O -0.40 1.54 -5.82"]}, "run_times": ["the ground state of a slab in VASP, in PBEsol and then r²SCAN and then HSE06, with its answer to a field (109 atoms): 1,527 s on 16 vCPUs (AMD EPYC).", "a core hole of a slab in VASP, in PBEsol and then r²SCAN and then HSE06, 6 runs (109 atoms): 1,126 to 1,866 s each on 16 vCPUs (AMD EPYC, Intel Xeon)."]}